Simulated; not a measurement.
{"formula": "MgV2O6", "space_group": "C2/c", "property": "electric field gradients and quadrupole couplings", "method": {"name": "r²SCAN", "program": "dft", "known_error": "In our tests on 74 crystals, 83 quadrupole couplings of various elements lay typically 10% from the measured ones, and within 25% four times in five, though small ones can be far off."}, "notes": ["The gradients are for atoms at rest. Vzz is the tensor's principal value of largest size. A coupling is the size of eQVzz/h, for the isotope's tabulated quadrupole moment Q (Stone, IAEA, INDC(NDS)-0833, 2021). A site's number counts its element's sites in the structure's order.", "The remaining notes are on the crystal's structure and ground state.", "In our tests on thirteen oxides of pentavalent V, the gap in r²SCAN was from 13% narrower than the measured one to 30% wider, and more often wider."], "caution": "Some of these results are doubtful; see the notes after them.", "structure": {"cell": {"a": 10.004, "b": 8.972, "c": 5.789, "beta": 110.86}, "sites": [["Mg", "4e", 0, 0.0859, 0.25], ["V", "8f", 0.2037, 0.4102, 0.2461], ["O", "8f", 0.117, 0.0781, 0.6381], ["O", "8f", 0.1387, 0.4915, 0.9492], ["O", "8f", 0.1484, 0.2371, 0.2272]], "relaxed_in": "r²SCAN", "starting_structure": "a guess, made by putting other elements into another crystal's structure, and relaxing or resizing it with learned potentials"}, "values": {"sites": {"Mg": {"Vzz_1e21_V_per_m2": -0.51, "asymmetry": 0.91, "isotope": "25Mg", "quadrupole_coupling_size_MHz": 2.45, "highest_NQR_line_MHz": 0.657}, "V": {"Vzz_1e21_V_per_m2": -3.87, "asymmetry": 0.28, "Vzz_axis": "at 20° to its shortest bond (to O)", "isotope": "51V", "quadrupole_coupling_size_MHz": 4.86, "highest_NQR_line_MHz": 1.03}, "O1": {"Vzz_1e21_V_per_m2": -3.53, "asymmetry": 0.24, "isotope": "17O", "quadrupole_coupling_size_MHz": 2.18, "highest_NQR_line_MHz": 0.648}, "O2": {"Vzz_1e21_V_per_m2": 3.94, "asymmetry": 0.2, "isotope": "17O", "quadrupole_coupling_size_MHz": 2.44, "highest_NQR_line_MHz": 0.725}, "O3": {"Vzz_1e21_V_per_m2": -2.21, "asymmetry": 0.48, "isotope": "17O", "quadrupole_coupling_size_MHz": 1.37, "highest_NQR_line_MHz": 0.394}}}, "ground_state": {"method": "r²SCAN", "program": "dft", "energy_above_hull_meV_per_atom": 0, "magnetic_order": "none"}, "notes_on_the_results": {"notes": ["By Löwdin's projections, V's d orbitals hold 3.24 electrons, and dxy + dx²−y² − (dxz + dyz)/2 − dz² is −0.20, with z along the axis of Vzz. These counts move charge from anions to cations, so they compare only between sites with like neighbours, and to about 0.03 electron. A positive imbalance makes Vzz more positive, but uneven p orbitals, which aren't counted, often outweigh it.", "Where the asymmetry is near 1, Vzz's sign and axis say little."]}, "run_times": {"this_property": ["r²SCAN single point with electric field gradients (18 atoms, 168 k-points): 7 s on 16 vCPUs (AMD EPYC).", "r²SCAN single point (18 atoms, 168 k-points): 9 s on 16 vCPUs (AMD EPYC).", "Together these used 4.3 vCPU-minutes."]}}